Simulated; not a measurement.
{"formula": "Ba2Ag4ZnGa3", "space_group": "P-4m2", "property": "relaxed structure and formation energy", "method": {"name": "r²SCAN", "program": "dft", "known_error": "On alloys and other crystals with few anions or none in our tests, it missed measured formation enthalpies by 0.05 eV per atom and volumes by 1.5% on average. Its competing phases and elements may have used any of our builds. Put on one zero, their energies agreed within 0.13 meV per atom in nine of ten, but about one magnetic run in fifty ended in another state."}, "notes": ["A learned potential took the relaxation's first steps, and DFT finished it. No distortion of lower symmetry was looked for, except any that an order of spins or orbitals brings, so the crystal may be unstable against one.", "The hull is built from a list of measured and predicted phases of these elements, in the same method. Most of those were relaxed by a learned potential and then loosely by DFT, which in a few left the potential's cell as it was.", "In our tests the cohesive energies of 22 transition metals missed by 0.4 eV per atom on average, and a compound carries its elements' errors in proportion.", "The states at the Fermi level are averaged over about 0.1 eV.", "A label such as Ag1 counts that element's sites, in the structure's order.", "The formation energy is relative to bcc Ba, fcc Ag, hcp Zn and α-Ga.", "Our list of phases has no other structure of this formula, so none was compared."], "caution": "Some of these results are doubtful; see the notes after them.", "values": {"formation_energy_eV_per_atom": -0.273, "energy_above_hull_meV_per_atom": 59, "cohesive_energy_eV_per_atom": 2.83, "band_gap_eV": 0.0, "states_at_fermi_level_per_eV_per_atom": 0.68, "unenhanced_sommerfeld_coefficient_mJ_per_K2_per_mol_of_atoms": 1.61, "density_g_per_cm3": 6.96, "volume_Å3_per_atom": 23.39, "magnetic_order": "none", "dimensions_of_bonding": 3, "is_polar": false, "nearest_neighbours_Å": {"Ag–Ga": 2.67, "Ag–Zn": 2.7, "Ba–Zn": 3.49}, "neighbours": {"Ba": "2 Zn at 3.49 Å, 7 Ga (2 at 3.49, 4 at 3.64 and 1 at 3.85 Å) and 9 Ag (4 at 3.54, 4 at 3.59 and 1 at 3.84 Å)", "Ag1 and Ag2": "4 Ga at 2.67 Å, 4 Ag at 3.36 Å and 4 Ba at 3.54 Å", "Ag3": "3 Ga (1 at 2.69 and 2 at 2.70 Å), 2 Zn at 2.70 Å and 4 Ba at 3.59 Å", "Zn": "4 Ag at 2.70 Å, 4 Ga at 3.36 Å and 4 Ba at 3.49 Å", "Ga1": "4 Ag at 2.70 Å, 4 Zn at 3.36 Å and 4 Ba at 3.49 Å", "Ga2": "5 Ag (4 at 2.67 and 1 at 2.69 Å) and 5 Ba (4 at 3.64 and 1 at 3.85 Å)"}, "lowest_mixture_of_other_formulas": [{"formula": "BaAgGa3", "space_group": "Cmcm", "share_of_atoms": 0.357, "formation_energy_eV_per_atom": -0.433, "structure_is_by_analogy": true}, {"formula": "BaAg3Zn2", "space_group": "Cmcm", "share_of_atoms": 0.3, "formation_energy_eV_per_atom": -0.225, "structure_is_from": "OQMD"}, {"formula": "BaAg5", "space_group": "P6/mmm", "share_of_atoms": 0.214, "formation_energy_eV_per_atom": -0.164, "structure_is_from": "the Materials Project"}, {"formula": "BaGa2", "space_group": "P6/mmm", "share_of_atoms": 0.129, "formation_energy_eV_per_atom": -0.577, "structure_is_from": "the Materials Project"}], "energy_above_that_mixture_meV_per_atom": 59}, "structure": {"cell": {"a": 4.746, "c": 10.386}, "sites": [["Ba", "2g", 0, 0.5, 0.2532], ["Ag", "1a", 0, 0, 0], ["Ag", "1b", 0.5, 0.5, 0], ["Ag", "2g", 0, 0.5, 0.6232], ["Zn", "1c", 0.5, 0.5, 0.5], ["Ga", "1d", 0, 0, 0.5], ["Ga", "2g", 0, 0.5, 0.8824]], "relaxed_in": "r²SCAN", "before_relaxation": {"source": "a calculated one from the Alexandria database", "space_group": "P-4m2", "cell": {"a": 4.709, "c": 10.888}, "sites": [["Ba", "2g", 0, 0.5, 0.2525], ["Ag", "1a", 0, 0, 0], ["Ag", "1b", 0.5, 0.5, 0], ["Ag", "2g", 0, 0.5, 0.6265], ["Zn", "1c", 0.5, 0.5, 0.5], ["Ga", "1d", 0, 0, 0.5], ["Ga", "2g", 0, 0.5, 0.8779]]}}, "notes_on_the_results": {"notes": ["In a separate calculation of its elastic constants at 0 K, a strain lowered the structure's energy, so it came out mechanically unstable. These values are for it undistorted.", "No lower state came from starting with parallel or opposed spins."]}, "run_times": {"relaxation_and_ground_state": ["The learned potential PET-MAD, first guess at the structure, which DFT may not use (10 atoms): 21 s on 4 vCPUs (AMD EPYC).", "r²SCAN single point, 8 runs (10 atoms): from 16 s (144 k-points, light settings) to 37 s (144 k-points, spin-polarised, light settings) on 4 vCPUs (AMD EPYC), summing to 3.6 min.", "r²SCAN single point, 3 runs (20 atoms, 72 k-points, spin-polarised, light settings): 18 to 28 s each on 16 vCPUs (AMD EPYC), summing to 69 s.", "r²SCAN relaxation (10 atoms, 192 k-points, 7 steps): 15 s on 16 vCPUs (AMD EPYC).", "r²SCAN single point with band energies (10 atoms, 196 k-points, bands at 121 k-points): 19 s on 16 vCPUs (AMD EPYC).", "Together these used 43 vCPU-minutes."]}}